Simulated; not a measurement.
{"formula": "RuIn3", "space_group": "P4_2/mnm", "property": "an insulator's band gap by Slater's half-occupation idea, a semilocal stand-in for GW", "method": {"name": "the DFT-1/2 method, starting from the crystal as relaxed in r²SCAN", "program": "VASP 6.6.1; Quantum ESPRESSO 7.5 for the free atoms' tabulated potentials", "run_in": "PBEsol-1/2", "in_general": "Ferreira, Marques and Teles's method (2008) adds to PBEsol the change in an atom's potential on losing half an electron, cut off to give the widest gap. It is self-consistent, without spin–orbit coupling. Quantum ESPRESSO's atomic code gives that change in the potential, and VASP the levels. Our own scripts trim the change, add it to the PAW data, choose the shells and radii, and find the band edges.", "caveats": ["Its base functional and its rule for d shells were kept here partly because the alternatives overshot measured gaps further, and this crystal may have been among those compared."]}, "caution": "Some of these results are doubtful; see the notes after them.", "values": {"band_gap_in_PBEsol-1/2_in_eV": 0.78, "excess_of_the_least_direct_gap_over_the_band_gap_in_PBEsol-1/2_in_eV": 0.3}, "structure": {"cell": {"a": 7.023, "c": 7.298}, "sites": [["Ru", "4f", 0.1561, 0.1561, 0], ["In", "4c", 0, 0.5, 0], ["In", "8j", 0.3449, 0.3449, 0.2636]], "relaxed_in": "r²SCAN", "starting_structure": "a calculated one from the Materials Project"}, "notes_on_the_results": {"notes": ["Band gap in PBEsol-1/2, by VASP, on the structure that r²SCAN gave: 0.78 eV, indirect, from a point near k = (0.46, 0.42, 0.5) to a point near k = (0.25, 0.25, 0). The least direct gap is 1.08 eV, at a point near k = (0.37, 0, 0.23). Here k is in the reciprocal axes of the conventional cell.", "In plain PBEsol, the valence top's projection on the atoms' orbitals is 45% In p and 30% Ru d. Half an electron was taken from Ru 4d. A quarter of an electron was taken from In 5p, since its atoms are bonded to corrected atoms and share the hole with them.", "The radii were scanned on a coarser k-mesh, where plain PBEsol gives a gap of 0.23 eV. Each shell was scanned with the other kept shells corrected. With In 5p's potential cut off at 2.01, 2.36 and 2.76 Å, the gap is 0.76, 0.80 and 0.75 eV, against 0.61 without it, so 2.34 Å was taken, at the peak of a curve through those. With Ru 4d's potential cut off at 2.30 and 2.69 Å, the gap is 0.64 and 0.80 eV, against 0.47 without it, so 2.69 Å was taken, though that is the largest radius that was tried.", "With the correction, the projection is 38% Ru d, 34% In p and 14% In s at the valence top, and 75% Ru d and 22% In p at the conduction bottom. Both edges have much Ru d in them. The correction lowers all of a shell's orbitals alike, so the method is unreliable for such a gap.", "Band gap in r²SCAN itself, by our DFT code in the ground state: 0.39 eV, indirect, from a point near k = (0.46, 0.42, 0.5) to a point near k = (0, 0, 0.4)."], "on_the_method": {"caveats": ["With the correction, the projection is 38% Ru d, 34% In p and 14% In s at the valence top, and 75% Ru d and 22% In p at the conduction bottom. Both edges have much Ru d in them. The correction lowers all of a shell's orbitals alike, so the method is unreliable for such a gap."]}}, "run_times": {"this_calculation": ["VASP, PBEsol-1/2 ground state and band-edge search, with the coarser runs that choose the correction (16 atoms, 48 k-points): 51 min on 16 vCPUs (AMD EPYC)."]}}